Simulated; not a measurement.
{"formula": "BeO", "space_group": "P4_2/mnm", "property": "point defect", "of": {"defect": "interstitial Be"}, "method": {"name": "HSE06 supercell at one k-point, with the atoms held where r²SCAN left them after a search in PBEsol, and corrected for its size", "program": "VASP 6.6.1, with our DFT code for the band gap and the permittivities, and pydefect 0.10.1 for the correction", "known_error": "This sort of defect wasn't checked systematically, but donors' levels deeper than 0.1 eV were 0.3 eV from measured ones on average, and anion vacancies' 0.5 eV."}, "notes": ["Charges from +2 to −4 were calculated, in a supercell of 128 atoms whose images lie 10.7 Å apart. There, at one mean-value k-point, away from Γ, VASP relaxed 16 defect structures with PBEsol, and then, with r²SCAN, the best at each charge that the defect held. A relaxation stops, often at its first step in the second functional, once it is predicted to gain under 4 meV more in the first or 8 meV in the second, and that gain is counted. One that runs out of steps may have up to 50 meV left. The size correction (after Kumagai and Oba) uses a static permittivity of 5.7 to 7.3 by axis.", "Each charge's spin was chosen in PBEsol, at a k-point that splits degenerate levels, so a higher one may be the true one. Only the nearest neighbours are listed, so longer bonds may be left out.", "The remaining notes are on the crystal's structure and ground state.", "A real form can lie above another if it is made at high pressure or temperature. DFT can also misrank two forms, as r²SCAN puts rutile above anatase, and hcp Co above bcc.", "The gap in r²SCAN is typically 20 to 30% too narrow, by our tests."], "caution": "Some of these results are doubtful; see the notes after them.", "structure": {"cell": {"a": 4.604, "c": 2.683}, "sites": [["Be", "4f", 0.1733, 0.1733, 0], ["O", "4g", 0.1889, 0.8111, 0]], "relaxed_in": "r²SCAN", "starting_structure": "a calculated one from the Materials Project"}, "values": {"host_band_gap_eV": 9.14, "stable_charges": [2, 0, -2, -3, -4], "further_charges_may_be_stable": true, "transition_levels": [{"charges": "+2/0", "above_valence_band_eV": 6.69, "below_conduction_band_eV": 2.45}, {"charges": "0/-2", "above_valence_band_eV": 7.74, "below_conduction_band_eV": 1.4}, {"charges": "-2/-3", "above_valence_band_eV": 8.09, "below_conduction_band_eV": 1.05}, {"charges": "-3/-4", "above_valence_band_eV": 8.17, "below_conduction_band_eV": 0.97}]}, "ground_state": {"method": "r²SCAN", "program": "our DFT code", "energy_above_hull_meV_per_atom": 15, "magnetic_order": "none"}, "notes_on_the_results": {"notes": ["VASP then ran HSE06 on seven of the defect's structures and on the perfect cell, with the atoms held. Those are the states that were stable in r²SCAN or might become so, and the hybrid hasn't tested any other charge. The valence-band top is the perfect cell's highest level, moved by r²SCAN's step from its k-point to the true top, and the gap of 9.1 eV is HSE06's by our DFT code.", "As the Fermi level rises through the gap, the defect's charge goes from +2 to 0, then −2, then −3, then −4. (+2/0) lies 6.69 eV above the valence-band top and 2.45 eV below the conduction-band bottom. It takes more than one electron at once, but there the charge +1 lies 0.00 eV higher, so near that a negative U isn't shown. (0/−2) lies 7.74 eV above the valence-band top and 1.40 eV below the conduction-band bottom. It takes more than one electron at once (negative U), and there the charge −1 lies 0.10 eV higher. (−2/−3) lies 8.09 eV above the valence-band top and 1.05 eV below the conduction-band bottom. (−3/−4) lies 8.17 eV above the valence-band top and 0.97 eV below the conduction-band bottom.", "Counting from the valence-band top, the study from r²SCAN's energies, in the same gap, has (+2/+1) at 6.73 eV; (+1/0) at 6.92 eV; (0/−2) at 7.84 eV; (−2/−3) at 8.11 eV; (−3/−4) at 8.33 eV.", "At a charge of +2, it has 4 O at 1.59 to 1.86 Å, and one Be atom has moved 0.9 Å away from it. At a charge of 0, it has 4 O at 1.59 to 1.86 Å, and one Be atom has moved 0.9 Å away from it. At a charge of −2, it has 2 O at 1.69 to 1.74 Å and 2 Be at 2.04 Å, and one O atom has moved 0.9 Å away from it. At a charge of −3, with one unpaired electron and 46% of the atoms' spin on two Be, it has 1 O at 1.67 Å and 2 Be at 1.91 to 1.97 Å, and 3 O atoms have moved 0.8 Å away from it. At a charge of −4, it has 1 O at 1.70 Å and 5 Be at 1.88 to 2.07 Å, and 3 O atoms have moved 0.8 to 0.9 Å away from it.", "At a charge of −2 or −3 or −4 the defect has more electrons than its kind usually holds. The extra electrons may be trapped on the host's atoms beside it, and no run shows whether they would be lower if trapped far away.", "The charge −3 is stable by only 0.04 eV, which is within this method's error, so it may not be stable at all. HSE06 often makes so wide a gap too narrow, by a few tenths of an eV or, in the widest, by over 2 eV, so levels may lie further from one edge or both than is given, and one just inside the true gap may be missed.", "The remaining notes are on the crystal's structure and ground state.", "The crystal lies 15 meV per atom above another structure of this formula, a measured one (COD 9008861) in space group P6_3mc."]}, "run_times": {"this_property": ["Our DFT code, r²SCAN single point (8 atoms, 160 k-points): 4 s on 4 vCPUs (AMD EPYC).", "Our DFT code, HSE06 single point with band energies (8 atoms, 108 k-points, bands at 1 k-point): 7 s on 16 vCPUs (AMD EPYC).", "Our DFT code, r²SCAN single point with band energies (8 atoms, 539 k-points, bands at 4 k-points): 5 s on 4 vCPUs (AMD EPYC).", "Our DFT code, r²SCAN DFPT Γ-point phonons, permittivity and Born charges with their ground state (8 atoms, 160 k-points, further k-points of its own for the field's response): 12 s on 4 vCPUs (AMD EPYC).", "pydefect, finite-size charge corrections, 27 runs: 1 to 3 s each on 4 vCPUs, summing to 56 s.", "Its runs, timed or not, include those on the perfect crystal, and the semilocal search for the defect's structures."]}}